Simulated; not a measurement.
{"formula": "MgTaPt2", "space_group": "Pmm2", "property": "electric field gradients and quadrupole couplings", "method": {"name": "r²SCAN", "program": "dft", "known_error": "These runs use's own PAW data, which differ from the ground state's."}, "notes": ["The gradients are for atoms at rest. Vzz is the tensor's principal value of largest size. A coupling is the size of eQVzz/h, for the isotope's tabulated quadrupole moment Q (Stone, IAEA, INDC(NDS)-0833, 2021). A site's number counts its element's sites in the structure's order.", "Spin–orbit coupling is left out, which can move the gradients at and beside Ta and Pt. In our tests it moved some heavy elements' by next to nothing, and Bi's in Bi₂Se₃ by over half."], "caution": "Some of these results are doubtful; see the notes after them.", "values": {"sites": {"Mg": {"Vzz_1e21_V_per_m2": 1.01, "asymmetry": 0.68, "isotope": "25Mg", "quadrupole_coupling_size_MHz": 4.84, "highest_NQR_line_MHz": 1.35}, "Ta": {"Vzz_1e21_V_per_m2": -12.2, "asymmetry": 0.12, "isotope": "181Ta", "quadrupole_coupling_size_MHz": 933, "highest_NQR_line_MHz": 200}, "Pt1": {"Vzz_1e21_V_per_m2": 17.2, "asymmetry": 0.5, "Vzz_axis": "along c"}, "Pt2": {"Vzz_1e21_V_per_m2": 12.9, "asymmetry": 0.65, "Vzz_axis": "along b"}}}, "structure": {"cell": {"a": 2.81, "b": 4.722, "c": 4.853}, "sites": [["Mg", "1a", 0, 0, 0], ["Ta", "1b", 0, 0.5, 0.4152], ["Pt", "1c", 0.5, 0, 0.5174], ["Pt", "1d", 0.5, 0.5, 0.9213]], "relaxed_in": "r²SCAN", "starting_structure": "a calculated one from the Alexandria database"}, "ground_state": {"method": "r²SCAN", "program": "dft", "energy_above_hull_meV_per_atom": 39, "magnetic_order": "none"}, "notes_on_the_results": {"notes": ["By Löwdin's projections in the DFT code, Pt1's d orbitals hold 9.05 electrons, and dxy + dx²−y² − (dxz + dyz)/2 − dz² is −0.22, with z along the axis of Vzz; Pt2's d orbitals hold 9.07 electrons, and dxy + dx²−y² − (dxz + dyz)/2 − dz² is −0.21, with z along the axis of Vzz. These counts move charge from anions to cations, so they compare only between sites with like neighbours, and to about 0.03 electron. A positive imbalance makes Vzz more positive, but uneven p orbitals, which aren't counted, often outweigh it.", "The gradient at Pt1 and Pt2 is what is left of large parts that cancel.", "At Mg and Ta, a coarser mesh of k-points may change the gradient by up to a quarter, or by 0.04 × 10²¹ V/m² where it is small.", "We haven't compared a gradient at Pt1 and Pt2 with measurement, so the known error doesn't cover it.", "The remaining notes are on the crystal's structure and ground state.", "Another structure of this formula, one from Alexandria in space group P4/mmm, lies 38 meV per atom below the crystal."]}, "run_times": {"this_property": ["r²SCAN single point with electric field gradients (4 atoms, 15,232 k-points): 31 s on 16 vCPUs (AMD EPYC).", "r²SCAN single point with electric field gradients on a coarser k-mesh as a check (4 atoms, 6,048 k-points): 3.2 min on 4 vCPUs (Intel Xeon).", "r²SCAN single point (4 atoms, 3,200 k-points): 38 s on 4 vCPUs (Intel Xeon).", "Together these used 23 vCPU-minutes."]}}